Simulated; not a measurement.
{"formula": "ZrZn2Ge", "space_group": "I4/mmm", "property": "plasma frequency and Fermi velocity", "method": {"name": "r²SCAN", "program": "The DFT code and BoltzTraP2 26.3.1", "known_error": "In our tests on 28 metals, its plasma frequencies missed the measured ones by 13% in the median and were mostly too high, most of all in the magnets Fe and FeSn, at 1.7 and 2.6 times the measured."}, "notes": ["BoltzTraP2 interpolated the bands from 157 irreducible k-points. The sums over the Fermi surface are at 300 K, without spin–orbit coupling. The plasma frequency is Drude's, unscreened. All electrons are taken to have one mean free path λ, which isn't calculated. Correlations that make electrons heavier are left out."], "caution": "The crystal's structure or ground state is in some doubt; see the notes after the results.", "structure": {"cell": {"a": 3.941, "c": 17.214}, "sites": [["Zr", "4e", 0, 0, 0.126], ["Zn", "4c", 0, 0.5, 0], ["Zn", "4e", 0, 0, 0.4001], ["Ge", "4d", 0, 0.5, 0.25]], "relaxed_in": "r²SCAN", "starting_structure": "a calculated one from the Alexandria database"}, "values": {"plasma_frequency_eV": 4.2, "rms_fermi_velocity_1e5_m_per_s": 5.86, "resistivity_times_mean_free_path_1e-16_ohm_m2": 16.7, "lowest_plasma_frequency_eV": 3.5, "highest_plasma_frequency_eV": 4.51, "resistivity_times_mean_free_path_along_best_axis_1e-16_ohm_m2": 14.3, "resistivity_times_mean_free_path_along_worst_axis_1e-16_ohm_m2": 25.3}, "ground_state": {"method": "r²SCAN", "program": "dft", "energy_above_hull_meV_per_atom": 103, "magnetic_order": "none"}, "notes_on_the_results": {"notes": ["The plasma frequency is 4.51 eV in the ab plane and 3.50 along c, with a root mean square of 4.20. On their own k-mesh, these sums have 0.33 states per eV and atom at the Fermi level.", "The resistivity times λ is 14.3 × 10⁻¹⁶ Ω m² in the ab plane and 25.3 along c, with a harmonic mean of 16.7.", "The remaining notes are on the crystal's structure and ground state.", "Another structure of this formula, one from Alexandria in space group P4/mmm, lies 62 meV per atom below the crystal."]}, "run_times": {"this_property": ["r²SCAN single point with band energies, 2 runs (8 atoms, 400 k-points): 15 s (bands at 65 k-points) and 22 s (bands at 157 k-points) on 4 vCPUs (Intel Xeon).", "r²SCAN single point with band energies (8 atoms, 400 k-points, bands at 320 k-points): 22 s on 16 vCPUs (Intel Xeon).", "BoltzTraP2, band interpolation and Boltzmann transport, 2 runs (8 atoms, 6 bands): 5 s (65 irreducible k-points) and 5 s (157 irreducible k-points) on 4 vCPUs (Intel Xeon).", "Together these used 9.0 vCPU-minutes."]}}